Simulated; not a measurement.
{"formula": "NaPbB5O9", "space_group": "P2_1/c", "property": "point defect", "of": {"defect": "Tl on Pb's site"}, "method": {"name": "HSE06 supercell at one k-point, with the atoms held where r²SCAN left them after a search in PBEsol, and corrected for its size", "program": "VASP 6.6.1, with our DFT code for the band gap and the permittivities, and pydefect 0.10.1 for the correction"}, "notes": ["Charges from +1 to −1 were calculated, in a supercell of 128 atoms whose images lie 9.4 Å apart. There, at one mean-value k-point, away from Γ, VASP relaxed ten defect structures with PBEsol, and then, with r²SCAN, the best at each charge that the defect held. A relaxation stops, often at its first step in the second functional, once it is predicted to gain under 4 meV more in the first or 8 meV in the second, and that gain is counted. One that runs out of steps may have up to 50 meV left. The size correction (after Kumagai and Oba) uses a static permittivity of 6.2 to 10.6 by axis.", "Spin–orbit coupling is left out, and could move a level in the 6p shell of Tl by half an eV or more, though hardly one in its 6s shell.", "Only the nearest neighbours are listed, so longer bonds may be left out.", "The remaining notes are on the crystal's structure and ground state.", "The gap in r²SCAN is typically 20 to 30% too narrow, by our tests.", "With spin–orbit coupling a gap in r²SCAN is usually too narrow, so it needn't be nearer the real one than the gap without."], "caution": "Some of these results are doubtful; see the notes after them.", "values": {"host_band_gap_eV": 5.95, "stable_charges": [1, 0, -1], "transition_levels": [{"charges": "+1/0", "above_valence_band_eV": 1.85, "below_conduction_band_eV": 4.1}, {"charges": "0/-1", "above_valence_band_eV": 1.89, "below_conduction_band_eV": 4.05}]}, "structure": {"cell": {"a": 6.525, "b": 13.067, "c": 8.594, "beta": 104.74}, "sites": [["Na", "4e", 0.0351, 0.0886, 0.3704], ["Pb", "4e", 0.4107, 0.7112, 0.4442], ["B", "4e", 0.0449, 0.1516, 0.8535], ["B", "4e", 0.0806, 0.2455, 0.1178], ["B", "4e", 0.2934, 0.5516, 0.7538], ["B", "4e", 0.3349, 0.1129, 0.7257], ["B", "4e", 0.4105, 0.562, 0.1314], ["O", "4e", 0.0044, 0.6733, 0.4933], ["O", "4e", 0.0107, 0.7436, 0.7556], ["O", "4e", 0.0828, 0.5636, 0.7211], ["O", "4e", 0.2463, 0.1934, 0.6024], ["O", "4e", 0.267, 0.1287, 0.8706], ["O", "4e", 0.2722, 0.0139, 0.6492], ["O", "4e", 0.3334, 0.6526, 0.0731], ["O", "4e", 0.3715, 0.0426, 0.3181], ["O", "4e", 0.4309, 0.6264, 0.7312]], "relaxed_in": "r²SCAN", "starting_structure": "a measured one from the Crystallography Open Database"}, "ground_state": {"method": "r²SCAN", "program": "our DFT code", "energy_above_hull_meV_per_atom": 0, "magnetic_order": "none"}, "notes_on_the_results": {"notes": ["VASP then ran HSE06 on three of the defect's structures and on the perfect cell, with the atoms held. Those are the states that were stable in r²SCAN or might become so, and the hybrid hasn't tested any other charge. The valence-band top is the perfect cell's highest level, moved by r²SCAN's step from its k-point to the true top, and the gap of 5.9 eV is HSE06's by our DFT code. These values leave out spin–orbit coupling, which narrows the ground state's gap by 0.43 eV.", "As the Fermi level rises through the gap, the defect's charge goes from +1 to 0, then −1. (+1/0) lies 1.85 eV above the valence-band top and 4.10 eV below the conduction-band bottom. (0/−1) lies 1.89 eV above the valence-band top and 4.05 eV below the conduction-band bottom.", "Counting from the valence-band top, the study from r²SCAN's energies, in the same gap, has (+1/0) at 1.72 eV; (0/−1) at 1.94 eV.", "At a charge of −1, it has 7 O at 2.53 to 2.96 Å, where Pb had 7 O at 2.22 to 2.83 Å. At a charge of 0, with one unpaired electron and 49% of the atoms' spin on one Tl, it has 4 O at 2.21 to 2.75 Å, where Pb had 4 O at 2.22 to 2.68 Å. At a charge of +1, it has 5 O at 2.08 to 2.79 Å, where Pb had 4 O at 2.22 to 2.68 Å, and lies 0.4 Å off the site, and one O atom has moved 1.1 Å towards the defect's site.", "The charge 0 is stable by only 0.02 eV, which is within this method's error, so it may not be stable at all. In such a compound of Pb, HSE06's gap may be too wide as well as too narrow, and the levels' depths err with it.", "The remaining notes are on the crystal's structure and ground state.", "The ground state's band edges weren't searched for again with spin–orbit coupling, so its gap with that may be too wide."], "on_the_method": {"known_error": "Only two deep acceptors' levels were checked, which were 0.06 and 0.13 eV deeper than measured."}}, "run_times": {"this_property": ["Our DFT code, r²SCAN single point (64 atoms, 20 k-points): 11 s on 16 vCPUs (AMD EPYC).", "Our DFT code, HSE06 single point with band energies (64 atoms, 8 k-points, bands at 1 k-point): 4.0 min on 32 vCPUs (AMD EPYC).", "Our DFT code, r²SCAN single point with band energies (64 atoms, 45 k-points, bands at 4 k-points): 17 s on 16 vCPUs (AMD EPYC).", "Our DFT code, r²SCAN DFPT Γ-point phonons, permittivity and Born charges with their ground state (64 atoms, 20 k-points, further k-points of its own for the field's response): 5.8 min on 16 vCPUs (AMD EPYC).", "pydefect, finite-size charge corrections, 11 runs: 2 to 4 s each on 4 vCPUs, summing to 33 s.", "Its runs, timed or not, include those on the perfect crystal, and the semilocal search for the defect's structures."]}}